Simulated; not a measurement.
{"formula": "Ca3Cu2Au9", "space_group": "Immm", "property": "Mössbauer parameters", "of": {"nucleus": "197Au"}, "method": {"name": "r²SCAN", "program": "dft", "known_error": "Those of linear gold(I) were 11 to 38% too small, and those of square-planar gold(III) up to 1.9 mm/s off, most of all where the measured one is near zero."}, "notes": ["Spin–orbit coupling is left out, which can move the gradients at and beside Au. In our tests it moved some heavy elements' by next to nothing, and Bi's in Bi₂Se₃ by over half.", "The line was fitted to shifts from −1.47 to +2.45 mm/s, so one outside that range may be further off."], "structure": {"cell": {"a": 4.256, "b": 10.492, "c": 12.632}, "sites": [["Ca", "2a", 0, 0, 0], ["Ca", "4i", 0, 0, 0.3062], ["Cu", "4h", 0, 0.1991, 0.5], ["Au", "2d", 0.5, 0, 0.5], ["Au", "8l", 0, 0.2855, 0.1219], ["Au", "8l", 0, 0.3719, 0.34]], "relaxed_in": "r²SCAN", "starting_structure": "a calculated one from the Alexandria database"}, "values": {"sites": {"Au1": {"isomer_shift_mm_per_s": null, "quadrupole_splitting_mm_per_s": -2.85, "Vzz_1e21_V_per_m2": -25.9, "asymmetry": 0.47, "Vzz_axis": "along b"}, "Au2": {"isomer_shift_mm_per_s": null, "quadrupole_splitting_mm_per_s": 1.49, "Vzz_1e21_V_per_m2": 14.1, "asymmetry": 0.09, "Vzz_axis": "at 70° to its shortest bond (to Cu)"}, "Au3": {"isomer_shift_mm_per_s": null, "quadrupole_splitting_mm_per_s": -2.39, "Vzz_1e21_V_per_m2": -22.2, "asymmetry": 0.3, "Vzz_axis": "towards a neighbouring Au"}}}, "ground_state": {"method": "r²SCAN", "program": "dft", "energy_above_hull_meV_per_atom": 43, "magnetic_order": "none"}, "notes_on_the_results": {"notes": ["The parameters are for atoms at rest. Velocities are for the γ ray of 77.3 keV. The splitting has the sign of eQVzz, for the ground level's tabulated quadrupole moment Q of +547 mb (Stone, IAEA, INDC(NDS)-0833, 2021). A site's number counts its element's sites in the structure's order.", "At Au1 the isomer shift comes out as +2.87 mm/s.", "At Au2 the isomer shift comes out as +3.12 mm/s.", "At Au3 the isomer shift comes out as +3.71 mm/s.", "By Löwdin's projections in the DFT code, Au1's d orbitals hold 9.74 electrons, and dxy + dx²−y² − (dxz + dyz)/2 − dz² is +0.02, with z along the axis of Vzz; Au2's d orbitals hold 9.75 electrons, and dxy + dx²−y² − (dxz + dyz)/2 − dz² is −0.02, with z along the axis of Vzz; Au3's d orbitals hold 9.74 electrons, and dxy + dx²−y² − (dxz + dyz)/2 − dz² is +0.02, with z along the axis of Vzz. These counts move charge from anions to cations, so they compare only between sites with like neighbours, and to about 0.03 electron. A positive imbalance makes Vzz more positive, but uneven p orbitals, which aren't counted, often outweigh it.", "The isomer shift is against a source in Pt, from the density at the nucleus by a straight line that is fitted to the measured shifts of 12 sites. It misses those by nearly a fifth of their range, so the shift isn't given as a value."]}, "run_times": {"this_property": ["r²SCAN single point with electric field gradients (14 atoms, 648 k-points): 4.6 min on 4 vCPUs (Intel Xeon).", "r²SCAN single point with electric field gradients on a coarser k-mesh as a check (14 atoms, 324 k-points): 54 s on 4 vCPUs (Intel Xeon).", "r²SCAN single point (14 atoms, 324 k-points): 36 s on 16 vCPUs (Intel Xeon).", "Together these used 32 vCPU-minutes."]}}